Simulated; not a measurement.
{"formula": "Sb2AsP", "space_group": "Cm", "property": "band gap", "method": {"name": "HSE06, without phonons or spin–orbit coupling, but for the values that name the coupling", "program": "dft", "known_error": "In our tests on 27 semiconductors to which it gave under 1 eV, HSE06 missed the measured gap by 0.2 eV on average."}, "notes": ["HSE06's band edges were sought on its k-mesh, at points where the ground state's bands lie at or near their edges, and where its own levels pointed to a narrower gap. So a place that symmetry doesn't fix is usually taken from those bands, and is only rough.", "The change that spin–orbit coupling makes to the gap is from HSE06 made self-consistent with it.", "Coordinates of k are in the reciprocal axes of the conventional cell."], "structure": {"cell": {"a": 11.614, "b": 3.912, "c": 4.641, "beta": 90.37}, "sites": [["Sb", "2a", 0, 0, 0], ["Sb", "2a", 0.2665, 0, 0.4757], ["As", "2a", 0.4903, 0, 0.6112], ["P", "2a", 0.7849, 0, 0.1112]], "relaxed_in": "r²SCAN+rVV10", "starting_structure": "a calculated one from the Alexandria database"}, "values": {"band_gap_eV": 0.39, "gap_type": "indirect", "valence_top_at": "near k = (0, 0, 0.4)", "conduction_bottom_at": "zone-boundary point k = (1, 0, 0)", "least_direct_gap_eV": 0.61, "least_direct_gap_at": "zone-boundary point k = (1, 0, 0)", "band_gap_with_spin_orbit_eV": 0.36, "least_direct_gap_with_spin_orbit_eV": 0.55}, "ground_state": {"method": "r²SCAN+rVV10", "program": "dft", "energy_above_hull_meV_per_atom": 57, "band_gap_eV": 0.19, "band_gap_with_spin_orbit_eV": 0.17, "magnetic_order": "none"}, "notes_on_the_results": {"notes": ["The coupling changes the ground state's gap by at most a third, and on average narrows its direct gaps by under a third of the least one, so the bands are taken not to be inverted by it."]}, "run_times": {"this_property": ["HSE06 single point with band energies, 2 runs (4 atoms, 144 k-points): 15 s (bands at 5 k-points) and 20 s (bands at 12 k-points) on 16 vCPUs (AMD EPYC).", "HSE06+SOC single point with band energies, 5 runs (4 atoms, 144 k-points): from 94 s (bands at 3 k-points) to 1.9 min (bands at 17 k-points) on 16 vCPUs (AMD EPYC), summing to 8.8 min.", "Together these used 2.5 vCPU-hours."]}}